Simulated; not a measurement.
{"formula": "K3NaMo2O8", "space_group": "P-3m1", "property": "band gap under pressure", "method": {"name": "r²SCAN, from cells of slightly less and more volume with the shape and atoms relaxed, at 0 K", "program": "dft", "known_error": "In our tests of r²SCAN on nine mostly stiff crystals without moments, the gap's dE/d ln V was on average 1.0 eV from the measured one and its dE/dP 7 meV per GPa, though a soft crystal's error per GPa can be many times that."}, "notes": ["The remaining notes are on the crystal's structure and ground state.", "In a wide-gap oxide of Ti, V, Nb, Ta, Mo or W, the gap in r²SCAN is typically 0 to 15% below the measured edge of absorption, by our tests."], "caution": "Some of these results are doubtful; see the notes after them.", "values": {"gap_slope_with_pressure_meV_per_GPa": -15.6, "gap_slope_with_log_volume_eV": 0.49, "least_direct_gap_slope_with_log_volume_eV": 0.29, "hydrostatic_bulk_modulus_GPa": 31.4}, "structure": {"cell": {"a": 5.995, "c": 7.618}, "sites": [["K", "1a", 0, 0, 0], ["K", "2d", "1/3", "2/3", 0.3484], ["Na", "1b", 0, 0, 0.5], ["Mo", "2d", "1/3", "2/3", 0.7863], ["O", "2d", "1/3", "2/3", 0.0168], ["O", "6i", 0.1748, 0.8252, 0.7001]], "relaxed_in": "r²SCAN", "starting_structure": "a calculated one from the Materials Cloud three-dimensional crystals database, as copied in the data set Massive Atomic Diversity"}, "ground_state": {"method": "r²SCAN", "program": "dft", "energy_above_hull_meV_per_atom": 5, "band_gap_eV": 4.97, "magnetic_order": "none"}, "notes_on_the_results": {"notes": ["With 2% less and more volume (steps of 0.02 in ln V), and the shape and atoms relaxed, the pressure changes by +0.66 and −0.60 GPa, which is a bulk modulus of 31.4 GPa. Each 1% of volume changes a by 0.37% and c by 0.25%.", "The r²SCAN gap changes by −10 meV when squeezed and by +9 meV when stretched, so dE/d ln V is 0.49 eV and dE/dP is −15.6 meV per GPa.", "The least direct gap changes by −6 meV when squeezed and by +5 meV when stretched, so its dE/d ln V is 0.29 eV and its dE/dP is −9.3 meV per GPa.", "A slope of under 1 eV in the volume is within the method's error, so even its sign is unsure."]}, "run_times": {"this_property": ["r²SCAN relaxation in a fixed cell, 5 runs (14 atoms, 240 k-points): from 7 s (1 step) to 15 s (6 steps) on 16 vCPUs (AMD EPYC), summing to 51 s.", "r²SCAN single point with band energies, 3 runs (14 atoms, bands at 35 k-points): from 11 s (48 k-points) to 11 s (36 k-points) on 4 vCPUs (AMD EPYC), summing to 33 s.", "Together these used 16 vCPU-minutes."]}}